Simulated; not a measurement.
{"formula": "SrAl2(PO4)2F2", "space_group": "P2_12_12_1", "property": "Seebeck coefficient against doping and temperature", "of": {"carriers": "electrons"}, "method": {"name": "Boltzmann equation at a constant relaxation time, on r²SCAN's bands with spin–orbit coupling", "program": "The DFT code and BoltzTraP2 26.3.1", "known_error": "In our only tests with gaps over 1 eV in r²SCAN, on three oxides and TiCoSb, whose gaps reach 2.2 eV, it fell short of all 14 measured coefficients, typically by a third. Our checks add no k-points between the lines that a note describes, so a value can occasionally be off by several times what they show, above all where many bands cross near an edge, as in a supercell."}, "notes": ["Each mass is that of one parabolic band with as many electrons and the same conductivity or Seebeck coefficient.", "The values without an axis are for grains of all orientations side by side.", "While one sign of carrier conducts, the coefficient depends on how the relaxation time changes with energy, and not on its length. The second set of values has scattering in proportion to the density of states, which in doped crystals missed measurements by more, nearly always falling short, and sometimes had the wrong sign.", "The highest power factor is sought among the dopings of 10¹⁷ to 10²¹ per cm³ that give the coefficient the carriers' own sign, and leave the Fermi level within 0.5 eV of the gap.", "Doping only moves the Fermi level in the static crystal's bands, which is crude at 10²¹ per cm³. Phonon drag and polarons are left out, and whether the crystal can be so doped or so heated isn't calculated.", "The remaining notes are on the crystal's structure and ground state.", "The gap in r²SCAN is typically 20 to 30% too narrow, by our tests."], "structure": {"cell": {"a": 4.668, "b": 12.029, "c": 12.206}, "sites": [["Sr", "4a", 0.2473, 0.0042, 0.2633], ["Al", "4a", 0.0054, 0.1439, 0.5021], ["Al", "4a", 0.2475, 0.2499, 0.1067], ["P", "4a", 0.0278, 0.5345, 0.4993], ["P", "4a", 0.2459, 0.2599, 0.7165], ["O", "4a", 0.0118, 0.8058, 0.7188], ["O", "4a", 0.0324, 0.7936, 0.2933], ["O", "4a", 0.092, 0.1055, 0.0948], ["O", "4a", 0.0983, 0.6045, 0.6026], ["O", "4a", 0.1305, 0.6424, 0.1494], ["O", "4a", 0.1506, 0.1618, 0.644], ["O", "4a", 0.2003, 0.9518, 0.9593], ["O", "4a", 0.214, 0.5262, 0.9528], ["F", "4a", 0.0165, 0.2919, 0.9937], ["F", "4a", 0.2145, 0.2632, 0.4614]], "relaxed_in": "r²SCAN", "starting_structure": "a measured one from the Crystallography Open Database"}, "values": {"net_doping_per_cm3": [1e+18, 1e+19, 1e+20, 1e+21], "seebeck_coefficient_microvolt_per_K": {"300 K": [-436, -244, -90, -18], "600 K": [-530, -334, -152, -39], "900 K": [-582, -385, -196, -61]}, "seebeck_coefficient_with_scattering_by_density_of_states_microvolt_per_K": {"300 K": [-386, -197, -62, 3], "600 K": [-479, -284, -110, 6], "900 K": [-528, -331, -144, -1]}, "seebeck_coefficient_by_axis_microvolt_per_K": {"a": {"300 K": [-439, -246, -89, -31], "600 K": [-532, -335, -155, -63], "900 K": [-592, -394, -208, -92]}, "b": {"300 K": [-434, -243, -98, -3], "600 K": [-533, -337, -154, -8], "900 K": [-578, -380, -187, -16]}, "c": {"300 K": [-435, -242, -83, null], "600 K": [-524, -328, -146, null], "900 K": [-573, -376, -186, null]}}, "conductivity_over_relaxation_time_1e18_per_ohm_m_s": {"300 K": [0.043, 0.43, 4.1, 28], "600 K": [0.042, 0.41, 4.0, 27], "900 K": [0.039, 0.39, 3.8, 26]}, "conductivity_over_relaxation_time_by_axis_1e18_per_ohm_m_s": {"a": {"300 K": [0.053, 0.53, 5.1, 45], "600 K": [0.052, 0.51, 5.0, 44], "900 K": [0.05, 0.5, 4.9, 44]}, "b": {"300 K": [0.038, 0.37, 3.7, 20], "600 K": [0.037, 0.37, 3.7, 19], "900 K": [0.035, 0.35, 3.4, 17]}, "c": {"300 K": [0.039, 0.38, 3.6, null], "600 K": [0.036, 0.36, 3.4, null], "900 K": [0.033, 0.33, 3.1, null]}}, "fermi_level_above_the_conduction_band_bottom_eV": {"300 K": [-0.07, 0.0, 0.11, 0.46], "600 K": [-0.19, -0.07, 0.09, 0.45], "900 K": [-0.33, -0.15, 0.06, 0.43]}, "conductivity_mass_in_electron_masses": {"300 K": [0.65, 0.66, 0.68, 0.99], "600 K": [0.68, 0.68, 0.7, 1.0], "900 K": [0.72, 0.72, 0.74, 1.1]}, "seebeck_mass_in_electron_masses": {"300 K": [0.64, 0.65, 0.68, 0.6], "600 K": [0.66, 0.66, 0.67, 0.65], "900 K": [0.66, 0.66, 0.66, 0.69]}, "highest_power_factor_over_relaxation_time_1e10_W_per_m_K2_s": {"300 K": 3.5, "600 K": 9.4, "900 K": 15}, "doping_at_that_power_factor_per_cm3": {"300 K": 5e+19, "600 K": 1e+20, "900 K": 2e+20}, "seebeck_coefficient_at_that_power_factor_microvolt_per_K": {"300 K": -124, "600 K": -141, "900 K": -153}, "gap_of_these_bands_eV": 6.32}, "ground_state": {"method": "r²SCAN", "program": "dft", "energy_above_hull_meV_per_atom": 0, "magnetic_order": "none"}, "notes_on_the_results": {"notes": ["The bands have a gap of 6.32 eV, against a gap of 6.32 eV without spin–orbit coupling.", "The sums count the calculated bands' states within 1.2 eV of the band edges, with BoltzTraP2's limit on the Fermi function's argument (fd._FD_XMAX) set to 60. For the second set, our script finds the mean squared velocity at each energy in bins of 0.005 meV, on up to eight randomly shifted k-meshes.", "BoltzTraP2 interpolated the bands from 154 k-points that symmetry leaves distinct, and misses further points near the edges by about 1 meV. The crystal's lattice planes lie up to 12.2 Å apart, so each k-point near a band edge was put on a line of 12 across the zone, at right angles to those planes. As a check, the sums were repeated with lines of half as many, and with a Fourier series that is smoother from one line to the next, each time with other random shifts. That changes the given tables of Seebeck coefficients and conductivities by 4% or less, with a coefficient's size taken as at least 86 μV/K and at most 500. Any that it changes by over 5%, or doesn't give, is null, as is an axis's coefficient wherever its conductivity is. So is any mass or power factor that rests on one, or itself changes by over 10%, or whose best doping isn't settled."]}, "run_times": {"this_property": ["r²SCAN+SOC single point with band energies, 3 runs (60 atoms, 12 k-points): from 2.5 min (bands at 7 k-points) to 6.5 min (bands at 59 k-points) on 16 vCPUs (Intel Xeon), summing to 13 min.", "r²SCAN+SOC single point with band energies (60 atoms, 12 k-points, bands at 98 k-points): 15 min on 16 vCPUs (Intel Xeon).", "BoltzTraP2, band interpolation and Boltzmann transport, 3 runs (60 atoms, 56 bands): from 47 s to 95 s (both of those: 154 irreducible k-points) on 4 vCPUs (AMD EPYC), summing to 3.2 min.", "Together these used 7.6 vCPU-hours."]}}